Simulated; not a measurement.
{"conductor": "Al3Sc (L12)", "boundary": "Σ5 (310)[001] symmetric tilt boundary", "disorientation_deg": 36.9, "guest": "H as an interstitial", "series": ["The resistance that guests add to the Σ5 (310)[001] symmetric tilt boundary of Al3Sc (L12)", "The resistance that H adds to conductors' grain boundaries"], "method": "Landauer transmission at zero bias between two semi-infinite perfect crystals, from plane-wave PAW DFT in our DFT code, in r²SCAN, PBEsol and LAK (the meta-GGA of Lebeda, Aschebrock and Kümmel), all on one structure. The junction's potential comes from a slab of 157 atoms, with about 15 Å or more of each crystal, k-points that span 38 Å or more, a Gaussian smearing of 0.1 eV and no search for lower electronic states. Each crystal's potential comes from a bulk run of its own. The plane waves fade out smoothly around 510 eV in r²SCAN, 480 eV in PBEsol and 570 eV in LAK. The conductance per area, G, is averaged over the electrons' energies at 300 K, with the atoms at rest, and is summed over 600 inequivalent k-points in r²SCAN, which the program refined. With G₁ and G₂ the perfect crystals' ballistic conductances, the specific resistance is 1/G − (1/G₁ + 1/G₂)/2, a formula that takes the arriving electrons' directions to be randomised. 1 fΩ m² is 10⁻¹⁵ Ω m². Those sizes and methods are of the cell with 1.89 guests per nm². The clean boundary has the same cutoffs, in its own repeat.", "structure_found_by": "The clean boundary is flat, ordered and at 0 K. 14,203 trials on interatomic potentials, ranked by the learned potential PET-MAD, proposed its forms, at the crystal's own composition. r²SCAN relaxed the best in a periodic bicrystal, whose boundaries are about 15 Å apart, and this is the lowest that ended soundly, or the simplest that ties with it. It was then set between two perfect crystals at r²SCAN's lattice, which were held at the offset of that bicrystal's grains, and r²SCAN relaxed the 21 Å between them again, in a slab with about 7 Å or more of each. At 0.95 guests per nm², a learned potential proposed the guest's sites, r²SCAN relaxed 13 of them, and the lowest sound one was taken. Each denser cell starts from that site in a smaller repeat, with no new search, so it needn't be the lowest form at its coverage, and whether it would form wasn't calculated. Every cell was relaxed as a bicrystal with guests at one of its two boundaries, whose grains could part and slide, and then between perfect crystals as the clean one was. The guests are an ordered array, and not a random one. The dilute guest had no moment over 0.1 μB, so no cell has spin.", "tests": "On 15 ordered grain boundaries in 11 conductors, 25 Å of each crystal in the slab changed the resistance by at most 0.5%. Relaxing a region about 10 Å thicker around each of those boundaries changed its resistance by at most 2%. As a second code, SIESTA with TBtrans repeated 200 of our smaller ordered boundaries in PBEsol, on the same structures and by the same formula. Of those, 95 had a guest, and 183 were drawn at random. It gave no result on 2 more. Our DFT code's whole resistance differed from SIESTA's by a median 1.3%, and by at most 20%. In seven null tests, in which the guest was the host's own atom in a shaken supercell, the resistance came within 1.5% of the clean boundary's, and our margin for a real change is twice that. Without the refined run, what the guests add in the main method moved by a median 0.2% of the clean boundary's resistance, and by at most 3%, in 51 cells of 19 cases. A null test at copper's coherent twin was then 3.6% off, so without that run the margin is 7% at a boundary that reflects under a tenth.", "lab_check": "We found no usable measurement of what a known amount of an impurity adds to a boundary's resistance. On elemental metals' clean boundaries this method missed its lab check, as in earlier studies, since real polycrystals resisted up to several times as much.", "the_dilute_site": {"about": "In r²SCAN, PBEsol and RPBE, on r²SCAN's structures, scaled to each method's lattice, at a fixed length and at 0 K. A negative energy favours the boundary over the guest's lowest such site in the bulk. In 20 tests, twice the area moved such an energy by about 0.04 eV on average (3 to 6% of the mean size), and by 0.2 eV at most. The lab check above isn't of these energies.", "sort": "an added atom", "distance_from_the_boundary's_plane_A": 2.26, "segregation_energy_eV": {"r²SCAN": -0.74, "PBEsol": -0.71, "RPBE": -0.67}}, "by_coverage": [{"guests_per_nm2": 0.95, "guests'_spacing_along_their_rows_and_between_those_A": [8.2, 12.9], "doubts": ["Some of these results are doubtful; see the notes after them."], "results": {"r²SCAN": {"specific_resistance_fOhm_m2": 1.86, "conductance_per_fOhm_m2": 0.2787, "perfect_crystal's_ballistic_conductance_per_fOhm_m2": 0.579, "percent_of_channels_reflected": 51.9, "program's_estimate_of_the_k_sum's_error_in_the_conductance_percent": 0.8}, "PBEsol": {"specific_resistance_fOhm_m2": 1.82, "conductance_per_fOhm_m2": 0.2825, "perfect_crystal's_ballistic_conductance_per_fOhm_m2": 0.582, "percent_of_channels_reflected": 51.4, "program's_estimate_of_the_k_sum's_error_in_the_conductance_percent": 0.7}, "LAK": {"specific_resistance_fOhm_m2": 1.88, "conductance_per_fOhm_m2": 0.2767, "perfect_crystal's_ballistic_conductance_per_fOhm_m2": 0.578, "percent_of_channels_reflected": 52.1, "program's_estimate_of_the_k_sum's_error_in_the_conductance_percent": 0.7}}, "clean_boundary's_specific_resistance_fOhm_m2": {"r²SCAN": 1.79, "PBEsol": 1.76, "LAK": 1.81}, "added_resistance_fOhm_m2": {"r²SCAN": 0.07, "PBEsol": 0.06, "LAK": 0.07}, "added_as_percent_of_the_clean": {"r²SCAN": 4, "PBEsol": 4, "LAK": 4}, "agreement": "All 3 methods with a value have it raise the resistance, by 4%.", "in_r²SCAN": {"guest's_neighbours_within_1.25_times_its_shortest_bonds_A": {"Al": [1.88], "Sc": [2.03, 2.16, 2.16]}, "widening_over_the_clean_boundary_A": 0.02, "grains'_slide_from_the_start_A": 0.0, "largest_change_in_a_distance_under_3.5_A_from_the_start_A": 0.01, "guest's_Bader_charge_e": "left out, as the program doubted its basins"}, "notes_on_the_results": {"doubts": ["In r²SCAN and PBEsol and LAK this cell or the clean one lacks the second, refined self-consistent run, so their difference is less sure."]}}, {"guests_per_nm2": 1.89, "guests'_spacing_along_their_rows_and_between_those_A": [4.1, 12.9], "doubts": ["Some of these results are doubtful; see the notes after them."], "results": {"r²SCAN": {"specific_resistance_fOhm_m2": 1.92, "conductance_per_fOhm_m2": 0.2742, "perfect_crystal's_ballistic_conductance_per_fOhm_m2": 0.579, "percent_of_channels_reflected": 52.6, "program's_estimate_of_the_k_sum's_error_in_the_conductance_percent": 0.7}, "PBEsol": {"specific_resistance_fOhm_m2": 1.87, "conductance_per_fOhm_m2": 0.2785, "perfect_crystal's_ballistic_conductance_per_fOhm_m2": 0.582, "percent_of_channels_reflected": 52.1, "program's_estimate_of_the_k_sum's_error_in_the_conductance_percent": 0.8}, "LAK": {"specific_resistance_fOhm_m2": 1.94, "conductance_per_fOhm_m2": 0.2721, "perfect_crystal's_ballistic_conductance_per_fOhm_m2": 0.577, "percent_of_channels_reflected": 52.9, "program's_estimate_of_the_k_sum's_error_in_the_conductance_percent": 0.7}}, "clean_boundary's_specific_resistance_fOhm_m2": {"r²SCAN": 1.79, "PBEsol": 1.76, "LAK": 1.81}, "added_resistance_fOhm_m2": {"r²SCAN": 0.13, "PBEsol": 0.11, "LAK": 0.13}, "added_as_percent_of_the_clean": {"r²SCAN": 7, "PBEsol": 6, "LAK": 7}, "agreement": "All 3 methods with a value have it raise the resistance, by 6% to 7%.", "in_r²SCAN": {"guest's_neighbours_within_1.25_times_its_shortest_bonds_A": {"Al": [1.87, 2.43], "Sc": [2.03, 2.17, 2.18]}, "widening_over_the_clean_boundary_A": 0.05, "grains'_slide_from_the_start_A": 0.02, "largest_change_in_a_distance_under_3.5_A_from_the_start_A": 0.08, "guest's_Bader_charge_e": "left out, as the program doubted its basins"}, "notes_on_the_results": {"doubts": ["In r²SCAN and PBEsol and LAK this cell or the clean one lacks the second, refined self-consistent run, so their difference is less sure."]}}], "the_boundary": {"about": "In r²SCAN, for the clean boundary in the periodic bicrystal. A bond joins unlike atoms within 3.61 Å. An atom is disturbed if its neighbours lie, as a root mean square, over a tenth of the shortest bond from their places in either grain.", "lattice_constants_A": [4.087, 4.087, 4.087], "energy_J_m2": 0.948, "excess_volume_A3_per_A2": 0.36, "repeat's_area_A2": 52.8, "the_boundary's_plane_is": "no mirror or glide plane", "disturbed_atoms_per_nm2": 36.0, "net_bonds_missing_per_nm2": 7.6, "shortest_distances_A": {"bicrystal": {"Al–Al": 2.54, "Al–Sc": 2.85, "Sc–Sc": 3.39}, "bulk": {"Al–Al": 2.89, "Al–Sc": 2.89, "Sc–Sc": 4.09}}}, "structure_at_1.89_guests_per_nm2": {"guest's_place_among_the_atoms_between_counted_from_0": 25, "repeat_in_the_plane_A": [[4.0866, 0.0, 0.0], [0.0, 12.923, 0.0]], "lower_crystal": {"fills_the_heights_below_A": 4.193, "vectors_A": [[4.0866, 0.0, 0.0], [0.0, 12.923, 0.0], [0.0, -3.8769, 1.2923]], "atoms_A": [["Sc", 3.064, 3.496, 4.516], ["Al", 5.108, 1.558, 5.162], ["Al", 5.108, 4.142, 6.454], ["Al", 3.064, 2.204, 7.1]]}, "atoms_between_A": [["Al", 3.064, 9.961, 4.516], ["Sc", 3.065, 3.499, 4.525], ["Al", 1.021, 8.022, 5.164], ["Al", 1.021, 1.559, 5.17], ["Al", 3.066, 6.083, 5.81], ["Sc", 3.064, 12.549, 5.818], ["Al", 1.021, 4.147, 6.462], ["Al", 1.021, 10.611, 6.456], ["Al", 3.064, 2.21, 7.112], ["Sc", 3.065, 8.672, 7.104], ["Al", 1.022, 6.73, 7.745], ["Al", 1.02, 0.272, 7.755], ["Al", 3.062, 11.254, 8.396], ["Sc", 3.065, 4.784, 8.407], ["Al", 1.023, 9.31, 9.046], ["Al", 1.02, 2.859, 9.075], ["Al", 3.061, 7.359, 9.67], ["Sc", 3.062, 0.916, 9.692], ["Al", 1.019, 11.912, 10.333], ["Al", 1.023, 5.478, 10.346], ["Sc", 3.063, 9.93, 10.954], ["Al", 3.061, 3.481, 11.03], ["Al", 1.018, 1.565, 11.671], ["Al", 0.992, 8.062, 11.698], ["Sc", 3.062, 6.126, 12.323], ["H", 2.743, 8.269, 12.326], ["Al", 3.057, 12.503, 12.34], ["Al", 1.019, 4.107, 12.716], ["Al", 1.001, 10.711, 12.831], ["Sc", 3.061, 2.263, 13.808], ["Al", 1.017, 0.217, 14.043], ["Sc", 3.069, 8.956, 14.21], ["Al", 1.004, 6.769, 14.233], ["Al", 1.015, 4.213, 15.269], ["Al", 1.021, 10.77, 15.481], ["Al", 3.054, 6.258, 15.813], ["Al", 3.061, 12.646, 15.826], ["Al", 1.017, 8.216, 16.465], ["Sc", 1.016, 1.639, 16.553], ["Al", 3.06, 3.596, 17.034], ["Al", 3.062, 9.997, 17.123], ["Sc", 1.016, 5.557, 17.808], ["Al", 1.016, 11.992, 17.876], ["Al", 3.06, 0.999, 18.46], ["Al", 3.06, 7.483, 18.457], ["Al", 1.017, 2.956, 19.091], ["Sc", 1.017, 9.394, 19.148], ["Al", 3.06, 4.892, 19.738], ["Al", 3.06, 11.351, 19.763], ["Sc", 1.017, 0.367, 20.404], ["Al", 1.018, 6.821, 20.408], ["Al", 3.06, 2.306, 21.044], ["Al", 3.06, 8.756, 21.07], ["Sc", 1.017, 4.238, 21.689], ["Al", 1.017, 10.708, 21.719], ["Al", 3.061, 12.644, 22.358], ["Al", 3.061, 6.174, 22.34], ["Al", 1.017, 1.659, 22.999], ["Sc", 1.017, 8.119, 23.004], ["Al", 3.061, 3.593, 23.64], ["Al", 3.061, 10.057, 23.654], ["Al", 1.018, 5.525, 24.287], ["Sc", 1.017, 11.995, 24.302], ["Al", 3.061, 7.462, 24.939], ["Al", 3.061, 1.009, 24.937]], "upper_crystal": {"fills_the_heights_above_A": 25.27, "vectors_A": [[-4.0866, 0.0, 0.0], [0.0, -12.923, 0.0], [0.0, 3.8769, 1.2923]], "atoms_A": [["Sc", 1.018, 9.404, 19.132], ["Al", -1.026, 11.342, 19.778], ["Al", -1.026, 8.758, 21.07], ["Al", 1.018, 10.696, 21.716]]}}, "run_times": ["r²SCAN relaxation between two leads, in our DFT code (108 atoms): 12 s on one H200.", "r²SCAN relaxation of a bicrystal and its third vector, in our DFT code, 4 runs (88 to 177 atoms): 80 to 280 s each on 32 vCPUs (AMD EPYC 9755, Intel Xeon).", "r²SCAN relaxation between two leads, in our DFT code, 2 runs (109 to 217 atoms): 284 to 748 s each on 32 vCPUs (Intel Xeon).", "r²SCAN transmission in our DFT code, 3 runs (156 to 313 atoms): 96 to 412 s each on one H100.", "PBEsol transmission in our DFT code, 3 runs (156 to 313 atoms): 94 to 444 s each on one H100.", "LAK transmission in our DFT code, 3 runs (156 to 313 atoms): 126 to 532 s each on one H100."]}